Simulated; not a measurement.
{"formula": "HfTa4Nb", "space_group": "P-3m1", "property": "Bader charges", "method": {"name": "r²SCAN, with Bader's analysis of the density", "program": "our DFT code", "known_error": "In our tests on over 100 crystals, our DFT code's and VASP's mean charges of an element differed by 0.01 e in the median, and by about 0.3 e at most, in perchlorates, where our DFT code's match a calculation with all the electrons."}, "notes": ["Sites are numbered by element in the order of the structure's list, and are given only where an element's atoms differ by 0.05 e or more.", "A Bader charge is not an oxidation state: in a salt it's usually smaller, and in an alloy it also counts how the atoms share the space.", "Our own script averages the atoms' charges, and gives any maximum of the density on a bond between two like atoms of a non-metal or metalloid to those atoms.", "Electrons between the atoms, as in an electride, count as an atom's unless the density has a maximum there.", "The values leave out spin–orbit coupling."], "values": {"mean_charges_e": {"Hf": 0.87, "Ta": -0.24, "Nb": 0.08}, "charges_of_unlike_sites_e": {"Ta1": -0.3, "Ta2": -0.18}, "mean_basin_volumes_Å3": {"Hf": 15.4, "Ta": 19.6, "Nb": 17.8}}, "structure": {"cell": {"a": 4.72, "c": 5.783}, "sites": [["Hf", "1a", 0, 0, 0], ["Ta", "2d", "1/3", "2/3", 0.1703], ["Ta", "2d", "1/3", "2/3", 0.6694], ["Nb", "1b", 0, 0, 0.5]], "relaxed_in": "r²SCAN", "starting_structure": "a calculated one from the Alexandria database"}, "ground_state": {"method": "r²SCAN", "program": "our DFT code", "energy_above_hull_meV_per_atom": 83, "magnetic_order": "none"}, "run_times": {"this_property": ["Our DFT code, r²SCAN single point with Bader charges (6 atoms, 972 k-points): 32 s on 4 vCPUs (AMD EPYC)."]}}